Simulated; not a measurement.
{"formula": "BaSrMg2Sn2", "space_group": "P-3m1", "property": "electric field gradients and quadrupole couplings", "method": {"name": "r²SCAN", "program": "dft", "known_error": "In our tests on 74 crystals, 83 quadrupole couplings of various elements lay typically 10% from the measured ones, and within 25% four times in five, though small ones can be far off."}, "notes": ["The gradients are for atoms at rest. Vzz is the tensor's principal value of largest size. A coupling is the size of eQVzz/h, for the isotope's tabulated quadrupole moment Q (Stone, IAEA, INDC(NDS)-0833, 2021).", "Spin–orbit coupling is left out, which can move the gradients at and beside Sn. In our tests it moved some heavy elements' by next to nothing, and Bi's in Bi₂Se₃ by over half."], "caution": "Some of these results are doubtful; see the notes after them.", "values": {"sites": {"Ba": {"Vzz_1e21_V_per_m2": -1.2, "asymmetry": 0.0, "isotope": "137Ba", "quadrupole_coupling_size_MHz": 6.82, "highest_NQR_line_MHz": 3.41}, "Sr": {"Vzz_1e21_V_per_m2": 0.65, "asymmetry": 0.0, "isotope": "87Sr", "quadrupole_coupling_size_MHz": 4.79, "highest_NQR_line_MHz": 0.799}, "Mg": {"Vzz_1e21_V_per_m2": 2.7, "asymmetry": 0.0, "Vzz_axis": "along c", "isotope": "25Mg", "quadrupole_coupling_size_MHz": 13.0, "highest_NQR_line_MHz": 3.89}, "Sn": {"Vzz_1e21_V_per_m2": 0.36, "asymmetry": 0.0}}}, "structure": {"cell": {"a": 5.012, "c": 8.874}, "sites": [["Ba", "1a", 0, 0, 0], ["Sr", "1b", 0, 0, 0.5], ["Mg", "2d", "1/3", "2/3", 0.2898], ["Sn", "2d", "1/3", "2/3", 0.7314]], "relaxed_in": "r²SCAN", "starting_structure": "a calculated one from the Alexandria database"}, "ground_state": {"method": "r²SCAN", "program": "dft", "energy_above_hull_meV_per_atom": 57, "magnetic_order": "none"}, "notes_on_the_results": {"notes": ["At Ba, Sr and Sn, a coarser mesh of k-points may change the gradient by up to a quarter, or by 0.04 × 10²¹ V/m² where it is small."]}, "run_times": {"this_property": ["r²SCAN single point with electric field gradients (6 atoms, 2,560 k-points): 11 s on 16 vCPUs (AMD EPYC).", "r²SCAN single point with electric field gradients (6 atoms, 1,125 k-points): 21 s on 4 vCPUs (AMD EPYC).", "Together these used 4.3 vCPU-minutes."]}}